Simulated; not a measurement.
{"formula": "(NH4)2PdCl6", "space_group": "Fm-3m", "property": "effective masses", "method": {"name": "r²SCAN+rVV10 without spin–orbit coupling or phonons, as the bare bands' conductivity masses, averaged over each edge's carriers at 300 K", "program": "The DFT code and BoltzTraP2 26.3.1", "known_error": "We have no test on crystals of molecules, whose masses depend strongly on the functional, and whose real carriers often hop as small polarons."}, "notes": ["The distance to the next band is the least at one k-point, among the states within 0.1 eV of the edge.", "Spin–orbit coupling splits a degenerate valence top, and in our tests on nine cubic crystals made the holes' density-of-states mass 1.8 times lighter."], "caution": "Some of these results are doubtful; see the notes after them.", "values": {"electron_mass_mₑ": 0.65, "electron_density_of_states_mass_mₑ": 1.3, "effective_density_of_conduction_states_at_300_K_per_cm3": 3.7e+19, "conduction_bottom_at": "X", "distance_to_the_next_conduction_band_eV": 0.88, "hole_mass_mₑ": 1.8, "hole_density_of_states_mass_mₑ": 7.6, "effective_density_of_valence_states_at_300_K_per_cm3": 5.3e+20, "valence_top_at": "Γ", "distance_to_the_next_valence_band_eV": 0.0}, "structure": {"cell": {"a": 9.697}, "sites": [["N", "8c", 0.25, 0.25, 0.25], ["H", "32f", 0.311, 0.311, 0.311], ["Pd", "4a", 0, 0, 0], ["Cl", "24e", 0.2401, 0, 0]], "relaxed_in": "r²SCAN+rVV10", "starting_structure": "a calculated one from the Materials Project"}, "ground_state": {"method": "r²SCAN+rVV10", "program": "dft", "energy_above_hull_meV_per_atom": 5, "magnetic_order": "none"}, "notes_on_the_results": {"notes": ["Three bands meet at the valence top, to within 5 meV.", "The gap of these bands, 1.20 eV, is well under HSE06's with spin–orbit coupling, 2.11, so their edges may be other states than the real ones, or have other shapes.", "The remaining notes are on the crystal's structure and ground state.", "The crystal lies 5 meV per atom above another structure of this formula, one from the Materials Project in space group P2_1/c.", "In our tests on crystals of molecules, so narrow a gap in r²SCAN+rVV10 was typically 25 to 40% narrower than HSE06's."]}, "run_times": {"this_property": ["r²SCAN+rVV10 single point with band energies, 2 runs (17 atoms, 4×4×4 k-mesh): 7 s (bands at 1 k-point) and 9 s (bands at 16 k-points) on 4 vCPUs (Intel Xeon).", "r²SCAN+rVV10 single point with band energies, 4 runs (17 atoms, 4×4×4 k-mesh): from 5 s (bands at 160 k-points) to 17 s (bands at 320 k-points) on 16 vCPUs (Intel Xeon), summing to 46 s.", "BoltzTraP2, band interpolation and Boltzmann transport (17 atoms, 7 bands, 232 irreducible k-points): 8 s on 4 vCPUs (Intel Xeon).", "Together these used 14 vCPU-minutes."]}}